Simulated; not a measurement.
{"formula": "Mg2Pt3O8", "space_group": "C2/m", "property": "phonon spectrum", "method": {"name": "harmonic phonons by finite displacements in r²SCAN", "program": "The DFT code for the forces and phonopy 4.13 for the interpolation, with our own scripts for the force constants and sums", "known_error": "In our tests of r²SCAN on insulators without moments, the highest optical frequency at Γ, without any longitudinal shift, was typically 1.3% from the measured one (91 crystals) and the entropy at 298 K 1.2% (62), with nine in ten within about 6 and 4%, but one soft polar mode was 30% too low."}, "notes": ["The force constants are from frozen waves at 6 distinct wavevectors, on a superlattice that is at least 10 Å across.", "The LO–TO splitting is from Born charges and ε∞ found by perturbation theory with r²SCAN.", "The optical frequencies at Γ are without the shift of the longitudinal modes.", "The sums over the modes are given whether or not the crystal survives to each temperature, and leave out anharmonicity and thermal expansion.", "An instability between the calculated wavevectors could be missed, as could a weak one to a uniform strain.", "The Debye temperature is that of a Debye spectrum with the same mean frequency, and can lie far from the usual one, which rests on the sound waves.", "The dispersion's lines are in the reciprocal axes of the conventional cell, and run from Γ up to the wave that doubles the primitive cell. A point with * is interpolated, which is least sure for the lowest branches, and can make a real mode imaginary. At ζ = 0 the longitudinal modes have their shift for that direction.", "Wavevectors q are in the reciprocal axes of the conventional cell.", "The values leave out spin–orbit coupling.", "The remaining notes are on the crystal's structure and ground state.", "In our tests on compounds of Rh, Ir, Pd, Pt or Au with oxygen or a halogen, the gap in r²SCAN was typically 30 to 50% narrower than HSE06's, which may itself be too wide."], "values": {"has_imaginary_modes": false, "highest_frequency_cm-1": 722, "optical_frequencies_at_gamma_cm-1": [149, 153, 180, 192, 213, 220, 246, 259, 269, 280, 304, 314, 326, 344, 344, 378, 413, 454, 505, 512, 519, 533, 533, 545, 548, 550, 568, 581, 586, 589, 593, 610, 614, 628, 672, 694], "highest_longitudinal_frequency_at_gamma_cm-1": 721, "frequencies_at_zone_boundary_cm-1": {"q = (1, 0, 0)": [44, 48, 109, 135, 137, 181, 183, 201, 202, 215, 229, 272, 301, 305, 328, 328, 340, 367, 380, 444, 460, 476, 493, 516, 522, 524, 554, 555, 556, 574, 579, 583, 598, 616, 617, 632, 635, 693, 703], "q = (1, 0, 1/2)": [72, 89, 106, 115, 142, 158, 187, 201, 206, 212, 217, 249, 287, 314, 331, 338, 346, 351, 393, 438, 445, 473, 490, 528, 534, 537, 543, 554, 567, 567, 573, 584, 594, 612, 615, 624, 642, 684, 700], "q = (1/2, 1/2, 0)": [79, 83, 95, 123, 133, 156, 174, 220, 228, 239, 259, 271, 271, 292, 296, 345, 346, 358, 393, 402, 445, 485, 511, 518, 526, 532, 540, 547, 557, 567, 570, 609, 612, 616, 620, 635, 650, 679, 696], "q = (0, 0, 1/2)": [89, 94, 102, 106, 153, 153, 185, 190, 215, 241, 266, 269, 278, 291, 311, 344, 346, 351, 411, 423, 444, 494, 508, 528, 536, 545, 546, 549, 550, 557, 579, 587, 602, 604, 616, 621, 632, 691, 694], "q = (1/2, 1/2, 1/2)": [94, 103, 104, 119, 160, 162, 181, 198, 213, 226, 247, 255, 272, 272, 306, 346, 351, 356, 419, 419, 437, 492, 493, 527, 529, 535, 542, 556, 561, 572, 580, 580, 597, 614, 620, 628, 649, 678, 693]}, "dispersion_cm-1": {"(ζ, 0, 0)": {"ζ = 0": [0, 0, 0, 149, 153, 180, 192, 213, 223, 246, 269, 280, 287, 304, 315, 344, 344, 350, 378, 413, 463, 505, 513, 519, 533, 533, 548, 550, 568, 581, 586, 589, 589, 593, 610, 614, 628, 694, 700], "ζ = 1/2*": [27, 33, 76, 141, 146, 179, 192, 209, 216, 218, 250, 272, 293, 315, 326, 333, 345, 350, 378, 431, 461, 496, 504, 521, 521, 533, 546, 552, 557, 576, 581, 583, 593, 613, 616, 622, 633, 694, 701], "ζ = 1": [44, 48, 109, 135, 137, 181, 183, 201, 202, 215, 229, 272, 301, 305, 328, 328, 340, 367, 380, 444, 460, 476, 493, 516, 522, 524, 554, 555, 556, 574, 579, 583, 598, 616, 617, 632, 635, 693, 703]}, "(0, ζ, 0)": {"ζ = 0": [0, 0, 0, 149, 153, 181, 192, 213, 220, 255, 259, 269, 280, 304, 314, 326, 344, 344, 379, 413, 454, 505, 512, 519, 533, 539, 545, 548, 550, 581, 582, 586, 593, 608, 610, 628, 672, 680, 694], "ζ = 1/2*": [61, 78, 108, 122, 131, 161, 174, 220, 226, 228, 267, 272, 276, 291, 294, 342, 348, 358, 392, 410, 443, 485, 511, 514, 526, 528, 535, 550, 555, 568, 582, 611, 612, 615, 616, 630, 656, 676, 697], "ζ = 1": [44, 48, 109, 135, 137, 181, 183, 201, 202, 215, 229, 272, 301, 305, 328, 328, 340, 367, 380, 444, 460, 476, 493, 516, 522, 524, 554, 555, 556, 574, 579, 583, 598, 616, 617, 632, 635, 693, 703]}, "(0, 0, ζ)": {"ζ = 0": [0, 0, 0, 149, 153, 180, 192, 213, 223, 246, 266, 269, 280, 304, 314, 326, 344, 344, 378, 413, 454, 505, 519, 533, 533, 536, 548, 548, 557, 568, 581, 589, 593, 610, 614, 628, 636, 694, 702], "ζ = 1/4*": [43, 49, 90, 134, 150, 153, 190, 204, 226, 256, 261, 265, 275, 301, 311, 335, 341, 349, 396, 418, 450, 508, 513, 519, 537, 539, 549, 553, 553, 568, 570, 585, 603, 608, 616, 622, 634, 692, 699], "ζ = 1/2": [89, 94, 102, 106, 153, 153, 185, 190, 215, 241, 266, 269, 278, 291, 311, 344, 346, 351, 411, 423, 444, 494, 508, 528, 536, 545, 546, 549, 550, 557, 579, 587, 602, 604, 616, 621, 632, 691, 694]}}, "density_of_states": {"bin_width_cm-1": 40, "percent_of_modes": [0, 3, 5, 6, 4, 7, 7, 5, 8, 2, 4, 2, 7, 12, 10, 10, 3, 4, 0]}, "mean_frequency_cm-1": 402, "mean_frequency_by_element_cm-1": {"Mg": 300, "Pt": 205, "O": 501}, "debye_temperature_of_the_mean_frequency_K": 770, "widest_gap_cm-1": 8, "branch_groups": [{"branches": 18, "range_cm-1": [0, 368], "kinetic_energy_percent": {"Pt": 45, "Mg": 30, "O": 25}}, {"branches": 3, "range_cm-1": [376, 465], "kinetic_energy_percent": {"O": 87}}, {"branches": 18, "range_cm-1": [473, 722], "kinetic_energy_percent": {"O": 94}}], "zero_point_energy_meV_per_atom": 74.7, "vibrational_free_energy_meV_per_atom": {"50 K": 75, "100 K": 73, "200 K": 66, "298 K": 53, "600 K": -24, "1000 K": -179}, "vibrational_entropy_J_per_K_mol_atoms": {"50 K": 1.0, "100 K": 3.7, "200 K": 10.2, "298 K": 16.5, "600 K": 31.0, "1000 K": 43.1}, "isochoric_heat_capacity_J_per_K_mol_atoms": {"50 K": 2.1, "100 K": 6.0, "200 K": 13.4, "298 K": 18.0, "600 K": 22.8, "1000 K": 24.1}, "isochoric_specific_heat_at_298_K_J_per_g_K": 0.307, "mean_on_site_force_constant_N_per_m": {"Mg": 142, "Pt": 712, "O": 256}, "rms_displacement_along_one_axis_at_298_K_Å": {"Mg": 0.08, "Pt": 0.059, "O": 0.077}, "rms_displacement_along_one_axis_at_0_K_Å": {"Mg": 0.051, "Pt": 0.025, "O": 0.051}, "rms_displacement_by_axis_at_298_K_Å": {"Mg": {"a": 0.08, "b": 0.076, "c": 0.081}, "Pt": {"a": 0.069, "b": 0.054, "c": 0.055}, "O": {"a": 0.083, "b": 0.072, "c": 0.077}}}, "structure": {"cell": {"a": 9.634, "b": 6.03, "c": 5.297, "beta": 100.75}, "sites": [["Mg", "4i", 0.2976, 0, 0.9202], ["Pt", "2a", 0, 0, 0], ["Pt", "4h", 0, 0.2516, 0.5], ["O", "4i", 0.1046, 0, 0.3645], ["O", "4i", 0.3961, 0, 0.6274], ["O", "8j", 0.1224, 0.2276, 0.8574]], "relaxed_in": "r²SCAN", "starting_structure": "a calculated one from the Alexandria database"}, "ground_state": {"method": "r²SCAN", "program": "dft", "energy_above_hull_meV_per_atom": 35, "magnetic_order": "none"}, "notes_on_the_results": {"notes": ["The zone's boundary is listed only where a wave doubles the cell. The softest mode there has 80% of its kinetic energy on Pt and 15% on O, and moves the atoms mostly along c. O moves furthest.", "The remaining notes are on the crystal's structure and ground state.", "Another structure of this formula, one built by analogy with a form of Ca₂Pt₃O₈, in space group R-3m, lies 8 meV per atom below the crystal."]}, "run_times": {"this_property": ["r²SCAN single point (13 atoms, 192 k-points): 22 s on 4 vCPUs (AMD EPYC).", "r²SCAN single point, 105 runs: from 8 s (13 atoms, 192 k-points) to 24 s (26 atoms, 96 k-points) on 16 vCPUs (AMD EPYC), summing to 31 min.", "r²SCAN DFPT permittivity and Born charges with their ground state (13 atoms, 5×5×5 k-mesh, further k-points of its own for the field's response): 16 s on 16 vCPUs (AMD EPYC).", "phonopy, phonon spectrum and thermal properties from given force constants (13 atoms): 5 s on 4 vCPUs (Intel Xeon).", "phonopy, phonon density of states from given force constants (13 atoms): 3 s on 4 vCPUs (Intel Xeon).", "phonopy, phonon dispersion from given force constants (13 atoms): 1 s on 4 vCPUs (Intel Xeon).", "Together these used 8.3 vCPU-hours."]}}